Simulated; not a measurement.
{"formula": "Fe3V2W(PO4)6", "space_group": "R3", "property": "effective masses", "method": {"name": "r²SCAN+U without spin–orbit coupling or phonons, as the bare bands' conductivity masses, averaged over each edge's carriers at 300 K", "program": "The DFT code and BoltzTraP2 26.3.1"}, "notes": ["A carrier's mass is the harmonic mean over directions.", "The distance to the next band is the least at one k-point, among the states within 0.1 eV of the edge.", "A density-of-states mass is that of one band with both spins which would hold as many carriers.", "Spin–orbit coupling on its heavy atoms can change the masses markedly.", "The moments are held in their order, which a real crystal may have lost at 300 K. Another order, even of nearly the same energy, can halve or double a heavy mass.", "Values are capped at 50 mₑ. A heavier mass is only rough, and the interpolation's noise can make it far too light.", "These masses can depend strongly on the U, and with the same U two codes differed by a quarter in one of our tests. Real carriers in such a crystal may hop as small polarons, which are left out.", "Coordinates of k are in the reciprocal axes of the conventional cell.", "The remaining notes are on the crystal's structure and ground state.", "The gap in r²SCAN+U may be too narrow, but a U on Mo or W can also open a gap in a crystal that is really a metal.", "The magnetic orders were compared without spin–orbit coupling, which is strong on W, and can change which is lowest.", "r²SCAN+U can choose the wrong magnetic order, or give one to a crystal that really has none."], "caution": "Some of these results are doubtful; see the notes after them.", "structure": {"cell": {"a": 8.618, "c": 20.6}, "sites": [["Fe", "3a", 0, 0, 0], ["Fe", "3a", 0, 0, 0.2128], ["Fe", "3a", 0, 0, 0.4996], ["V", "3a", 0, 0, 0.3567], ["V", "3a", 0, 0, 0.8572], ["W", "3a", 0, 0, 0.7128], ["P", "9b", 0.005, 0.7113, 0.1054], ["P", "9b", 0.0365, 0.3689, 0.271], ["O", "9b", 0.0095, 0.198, 0.667], ["O", "9b", 0.0134, 0.8318, 0.7772], ["O", "9b", 0.0203, 0.1856, 0.2824], ["O", "9b", 0.1366, 0.668, 0.8338], ["O", "9b", 0.1413, 0.6741, 0.711], ["O", "9b", 0.1439, 0.4665, 0.2123], ["O", "9b", 0.1665, 0.4827, 0.5982], ["O", "9b", 0.1673, 0.6843, 0.0983]], "relaxed_in": "r²SCAN+U (U = 2.5 eV on Fe, 1 eV on V and 3 eV on W)", "starting_structure": "a calculated one from the Alexandria database"}, "values": {"electron_mass_mₑ": 30, "electron_masses_by_direction_mₑ": {"in the ab plane": 36, "along c": 22}, "electron_density_of_states_mass_mₑ": 15, "effective_density_of_conduction_states_at_300_K_per_cm3": 1.5e+21, "conduction_bottom_at": "near k = (0.17, 0.23, 0.48)", "distance_to_the_next_conduction_band_of_its_spin_eV": 0.0, "distance_to_the_conduction_bottom_of_the_other_spin_eV": 0.19, "hole_mass_mₑ": "over 50", "hole_masses_by_direction_mₑ": {"in the ab plane": "over 50", "along c": "over 50"}, "hole_density_of_states_mass_mₑ": 20, "effective_density_of_valence_states_at_300_K_per_cm3": 2.2e+21, "valence_top_at": "zone-boundary point k = (0, 0.5, 1)", "distance_to_the_next_valence_band_of_its_spin_eV": 0.0, "distance_to_the_valence_top_of_the_other_spin_eV": 0.35}, "ground_state": {"method": "r²SCAN+U", "program": "dft", "energy_above_hull_meV_per_atom": 61, "magnetic_order": "ferrimagnetic"}, "notes_on_the_results": {"notes": ["The conduction band comes within 0.02 eV of its bottom at the zone-boundary point k = (0, 0.5, 1) too.", "Holes, whose edge lies at the zone-boundary point k = (0, 0.5, 1): 230 mₑ in the ab plane and 92 along c, with a harmonic mean of 150. Their density-of-states mass, that of one band with both spins which would hold as many carriers as all their valleys do, is 19.9 mₑ. At the edge's own wavevector, the next band of its spin lies 0.04 eV lower. Among the states within 0.1 eV of the edge, that vertical distance falls to zero. The other spin's edge lies about 0.35 eV lower.", "HSE06 puts the valence top near k = (0.19, 0.22, 0.45), so the holes' masses may differ from these.", "The gap of these bands, 0.83 eV, is well under HSE06's, 1.61, but HSE06 can overstate the gaps of such compounds, so either may be the nearer.", "The remaining notes are on the crystal's structure and ground state.", "The ground state's band edges weren't searched for again with spin–orbit coupling, so its gap with that may be too wide."], "on_the_method": {"known_error": "We have no test on magnets or on bands as narrow as its electrons' and holes', whose masses depend strongly on the functional and the U, and whose real carriers often hop as small polarons."}}, "run_times": {"this_property": ["r²SCAN+U single point with band energies, 6 runs (36 atoms, 98 k-points, spin-polarised): from 22 s (bands at 1 k-point) to 5.7 min (bands at 320 k-points) on 16 vCPUs (AMD EPYC), summing to 15 min.", "BoltzTraP2, band interpolation and Boltzmann transport (36 atoms, 16 bands, 150 irreducible k-points): 8 s on 4 vCPUs (Intel Xeon).", "Together these used 4.0 vCPU-hours."]}}